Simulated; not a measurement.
{"formula": "C8H10Cl2O2Ru", "space_group": "P-1", "property": "relaxed structure and formation energy", "method": {"name": "r²SCAN+rVV10", "program": "dft", "known_error": "On molecular and organic crystals with hydrogen in our tests, none with a Hubbard U, it put 14 formation energies 0.1 eV per atom below their measured enthalpies, and made volumes 5% too small, on average. Its competing phases and elements may have used any of our builds. Put on one zero, their energies agreed within 0.13 meV per atom in nine of ten, but about one magnetic run in fifty ended in another state."}, "notes": ["The hull is built from a list of measured and predicted phases of these elements, in the same method. Most of those were relaxed by a learned potential and then loosely by DFT, which in a few left the potential's cell as it was.", "In our tests the cohesive energies of 22 transition metals missed by 0.4 eV per atom on average, and a compound carries its elements' errors in proportion.", "The formation energy leaves out zero-point energy, which matters with so much hydrogen.", "The cohesive energy is relative to free atoms, and not to free molecules.", "An organic compound can lie far above the hull and still keep, since its bonds change only over high barriers.", "The groups are judged by their atoms' distances, and leave out bonds to metals.", "A label such as H1 counts that element's sites, in the structure's order.", "The formation energy is relative to hcp Ru, H₂ molecules, graphite, O₂ molecules and Cl₂ molecules.", "Our list of phases has no other structure of this formula, so none was compared.", "In a crystal of molecules, the gap in r²SCAN+rVV10 was typically 35 to 45% narrower than by G₀W₀ in our tests."], "structure": {"cell": {"a": 5.94, "b": 9.633, "c": 9.606, "alpha": 115.67, "beta": 108.65, "gamma": 93.11}, "sites": [["Ru", "2i", 0.1107, 0.2176, 0.1062], ["H", "2i", 0.0072, 0.4931, 0.3592], ["H", "2i", 0.1626, 0.8226, 0.3216], ["H", "2i", 0.1217, 0.5372, 0.1495], ["H", "2i", 0.1845, 0.0928, 0.4307], ["H", "2i", 0.2159, 0.3411, 0.7729], ["H", "2i", 0.2236, 0.1401, 0.7156], ["H", "2i", 0.3859, 0.774, 0.848], ["H", "2i", 0.4395, 0.41, 0.053], ["H", "2i", 0.4543, 0.2334, 0.5976], ["H", "2i", 0.5095, 0.1815, 0.3606], ["C", "2i", 0.1481, 0.442, 0.3197], ["C", "2i", 0.1513, 0.2197, 0.6678], ["C", "2i", 0.217, 0.469, 0.2039], ["C", "2i", 0.2634, 0.3457, 0.3853], ["C", "2i", 0.2554, 0.2088, 0.5413], ["C", "2i", 0.3959, 0.3981, 0.149], ["C", "2i", 0.4345, 0.2664, 0.3246], ["C", "2i", 0.4987, 0.2947, 0.2078], ["O", "2i", 0.1073, 0.8217, 0.4066], ["O", "2i", 0.1832, 0.327, 0.4919], ["Cl", "2i", 0.1468, 0.9814, 0.8835], ["Cl", "2i", 0.2517, 0.7868, 0.1044]], "relaxed_in": "r²SCAN+rVV10", "before_relaxation": {"source": "a measured one from the Crystallography Open Database", "space_group": "P-1", "cell": {"a": 6.149, "b": 9.548, "c": 9.604, "alpha": 116.52, "beta": 108.65, "gamma": 91.49}, "sites": [["Ru", "2i", 0.1114, 0.2161, 0.1089], ["H", "2i", 0.0493, 0.4936, 0.3724], ["H", "2i", 0.1171, 0.8056, 0.3158], ["H", "2i", 0.1574, 0.5384, 0.1759], ["H", "2i", 0.2155, 0.096, 0.4511], ["H", "2i", 0.2337, 0.3297, 0.7657], ["H", "2i", 0.2356, 0.1457, 0.7146], ["H", "2i", 0.4018, 0.7649, 0.8347], ["H", "2i", 0.4224, 0.4132, 0.0718], ["H", "2i", 0.4459, 0.2249, 0.597], ["H", "2i", 0.4934, 0.1828, 0.3477], ["C", "2i", 0.162, 0.441, 0.3312], ["C", "2i", 0.177, 0.2194, 0.671], ["C", "2i", 0.227, 0.4668, 0.2118], ["C", "2i", 0.266, 0.3382, 0.3842], ["C", "2i", 0.273, 0.2048, 0.548], ["C", "2i", 0.382, 0.3945, 0.1504], ["C", "2i", 0.427, 0.2577, 0.3161], ["C", "2i", 0.485, 0.287, 0.2064], ["O", "2i", 0.076, 0.8159, 0.3955], ["O", "2i", 0.1949, 0.3242, 0.4961], ["Cl", "2i", 0.1348, 0.9767, 0.8784], ["Cl", "2i", 0.2314, 0.7735, 0.0901]]}}, "values": {"formation_energy_eV_per_atom": -0.301, "energy_above_hull_meV_per_atom": 176, "cohesive_energy_eV_per_atom": 4.65, "band_gap_eV": 2.36, "gap_is_direct": true, "least_direct_gap_eV": 2.36, "density_g_per_cm3": 2.25, "volume_Å3_per_atom": 9.94, "magnetic_order": "none", "covalent_groups_of_non_metals_per_formula_unit": {"C8H10O2": 1}, "dimensions_of_bonding": 0, "is_polar": false, "nearest_neighbours_Å": {"H–O": 0.98, "H–C": 1.08, "C–O": 1.33, "Ru–C": 2.14, "H–Cl": 2.2, "Ru–Cl": 2.42}, "neighbours": {"Ru": "6 C at 2.14 to 2.23 Å and 3 Cl (1 at 2.42, 1 at 2.43 and 1 at 2.44 Å)", "H1, H3, H4, H5, H6, H7, H8, H9 and H10": "1 C at 1.08 to 1.10 Å", "H2": "1 O at 0.98 Å, facing 1 Cl at 2.20 Å (O–H···Cl 171°)", "C1, C3, C6, C7 and C8": "1 H at 1.08 Å, 2 C at 1.41 to 1.43 Å (C–C–C 119 to 122°) and 1 Ru at 2.14 to 2.19 Å", "C2 and C5": "2 H at 1.09 to 1.10 Å (108 to 110° apart), 1 O at 1.42 to 1.45 Å and 1 C at 1.50 Å (O–C–C 108 to 110°)", "C4": "1 O at 1.33 Å, 2 C at 1.42 and 1.43 Å and 1 Ru at 2.23 Å", "O1": "1 H at 0.98 Å and 1 C at 1.42 Å", "O2": "2 C at 1.33 and 1.45 Å (119° apart)", "Cl1": "2 Ru at 2.43 and 2.44 Å (99° apart)", "Cl2": "1 H at 2.20 Å (bonded to another atom) and 1 Ru at 2.42 Å"}, "shortest_distances_of_other_pairs_Å": {"Ru–Ru": 3.71}, "lowest_mixture_of_other_formulas": [{"formula": "(H3O)Cl", "space_group": "R3m", "share_of_atoms": 0.435, "formation_energy_eV_per_atom": -0.969, "structure_is_from": "the Materials Project"}, {"formula": "C", "share_of_atoms": 0.304}, {"formula": "CH4", "space_group": "I-43m", "share_of_atoms": 0.217, "formation_energy_eV_per_atom": -0.258, "structure_is_from": "the Materials Project"}, {"formula": "Ru", "share_of_atoms": 0.043}], "energy_above_that_mixture_meV_per_atom": 176}, "measured": ["Measured at 150 K: a = 6.149 Å, b = 9.548 Å, c = 9.604 Å, α = 116.52°, β = 108.65° and γ = 91.49° (Soleimannejad and White, Organometallics; COD 1100815). The relaxed volume is 2.4% smaller. In the measured cell, the relaxed fractional coordinates put every atom but H within 0.18 Å of its measured place, and every H within 0.30 Å. A measured place of H is often rough, above all where it was found with X-rays, which hardly see H and put it too near the atom that it is bonded to.", "Measured: volume 10.18 Å³/atom (150 K, diffraction)."], "notes_on_the_results": {"notes": ["DFT reaches this structure both by itself and after a learned potential has taken the relaxation's first steps. No distortion of lower symmetry was looked for, except any that an order of spins or orbitals brings, so the crystal may be unstable against one.", "Through its 3 Cl, Ru shares an edge with 1 Ru. That count leaves out C and O.", "The strongest bonds, judged by their lengths, form separate Ru₂H₂₀C₁₆O₄Cl₄ groups, and the shortest contact between those is H–Cl at 2.20 Å. Between atoms other than H it is O–Cl at 3.17 Å.", "No moments survive from a start with parallel spins.", "The band gap is direct, at the zone-boundary point k = (0, 0, 0.5). Here k is in the reciprocal axes of the conventional cell."]}, "run_times": {"relaxation_and_ground_state": ["The learned potential PET-MAD, first guess at the structure, which DFT may not use (46 atoms): 30 s on 4 vCPUs (AMD EPYC).", "r²SCAN+rVV10 single point, 2 runs (46 atoms, 24 k-points, spin-polarised): 13 to 19 s each on 16 vCPUs (AMD EPYC).", "r²SCAN+rVV10 relaxation, 4 runs (46 atoms): from 19 s (12 k-points, 6 steps) to 32 s (24 k-points, 13 steps) on 16 vCPUs, summing to 96 s.", "r²SCAN+rVV10 single point with band energies, 3 runs (46 atoms, 24 k-points): from 14 s (bands at 24 k-points) to 24 s (bands at 116 k-points) on 16 vCPUs (AMD EPYC), summing to 52 s.", "Together these used 50 vCPU-minutes."]}}